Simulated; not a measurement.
{"formula": "Ra2MgWO6", "space_group": "Fm-3m", "property": "spin–orbit splittings at the band edges", "method": {"name": "r²SCAN with spin–orbit coupling", "program": "dft", "known_error": "In our tests on 11 semiconductors with no atom heavier than tellurium, r²SCAN's split-off energies were typically 5% under the measured ones (in Carrier and Wei, arXiv:cond-mat/0403409), while its gaps are usually too narrow, and its spin splittings have had only one test against measurement (Sakano et al., arXiv:1205.3005)."}, "notes": ["The bands, and so the gap, were made self-consistent with spin–orbit coupling, with no atom moved.", "The crystal has an inversion, which with time reversal keeps every level twofold, so no band's spins are split.", "The ground state's gap with the coupling is from another run, whose band edges were sought in another way.", "Coordinates of k are in the reciprocal axes of the conventional cell.", "The remaining notes are on the crystal's structure and ground state.", "Nearly all the compounds of Ra from which the hull is built are copies of like elements' compounds, so a missing competing phase is likelier than usual.", "In a wide-gap oxide of Ti, V, Nb, Ta, Mo or W, the gap in r²SCAN is typically 0 to 15% below the measured edge of absorption, by our tests."], "structure": {"cell": {"a": 8.242}, "sites": [["Ra", "8c", 0.25, 0.25, 0.25], ["Mg", "4a", 0, 0, 0], ["W", "4b", 0.5, 0.5, 0.5], ["O", "24e", 0.2645, 0, 0]], "relaxed_in": "r²SCAN", "starting_structure": "a guess, made by putting other elements into another crystal's structure, with its cell estimated from like compounds, by learned potentials and a fit to DFT's volumes"}, "values": {"r²SCAN_gap_without_the_coupling_eV": 3.36, "r²SCAN_gap_with_the_coupling_eV": 3.29, "valence_top_at": "near k = (0.12, 0.12, 0.12)", "conduction_bottom_at": "X", "valence_spin_splitting_meV": 0, "valence_spin_splitting_coefficient_α_eV_Å": 0, "conduction_spin_splitting_meV": 0, "conduction_spin_splitting_coefficient_α_eV_Å": 0}, "ground_state": {"method": "r²SCAN", "program": "dft", "energy_above_hull_meV_per_atom": 0, "magnetic_order": "none"}, "notes_on_the_results": {"notes": ["Without the coupling, the valence edge at Γ is a threefold level. With it, the second pair of levels there lies under 1 meV lower than the first, and the third 3.0 meV lower. The closest fit to one threefold level has a split-off energy of 3.0 meV. That doesn't count as a value, since without the coupling another level lies only 159 meV beyond it, and may be among those pairs.", "Without the coupling, the conduction edge isn't a threefold level that lies clear of the other bands, so it gets no split-off energy."]}, "run_times": {"this_property": ["r²SCAN+SOC single point with band energies (10 atoms, 4×4×4 k-mesh, with a search for the band edges over many further k-points): 72 s on 16 vCPUs (Intel Xeon)."]}}